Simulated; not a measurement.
{"formula": "Y4Al2O9", "space_group": "P2_1/c", "property": "point defect", "of": {"defect": "Mg on Y's site", "site": ["Y", "4e", 0.4092, 0.6326, 0.0587]}, "method": {"name": "r²SCAN supercell at one k-point, searched from several starting structures in PBEsol, relaxed in VASP, given its energies by single points in our DFT code, corrected for its size, and set against HSE06's band edges", "program": "VASP 6.6.1 for the supercells' structures, with our DFT code for their energies, our DFT code for the band edges and the permittivity, and pydefect 0.10.1 for the correction", "known_error": "Twenty-four acceptors' levels were 0.26 eV from measured ones on average, and mostly too deep, and localised holes were up to 0.8 eV too deep; formation energies were 0.5 eV off for Schottky and Frenkel pairs, nearly all in halides, and a like calculation of neutral oxygen vacancies was 0.8 eV off. All those tests but the oxygen vacancies' had VASP's energies for the supercells, and not our DFT code's. The cells weren't relaxed again in our DFT code, which would usually change the energies only slightly. A capture's relaxation and emission peak are more sensitive to that."}, "notes": ["The remaining notes are on the crystal's structure and ground state.", "The gap in r²SCAN is typically 20 to 30% too narrow, by our tests."], "caution": "Some of these results are doubtful; see the notes after them.", "values": {"host_band_gap_eV": 6.13, "stable_charges": [1, 0, -1], "further_charges_may_be_stable": true, "transition_levels": [{"charges": "+1/0", "above_valence_band_eV": null, "below_conduction_band_eV": null}, {"charges": "0/-1", "above_valence_band_eV": 1.56, "below_conduction_band_eV": 4.56, "kind": "hole localised at the defect"}], "formation_energy_with_fermi_level_at_valence_band_top_eV": {"+1": null, "0": 2.17, "-1": 3.74}, "formation_energy_with_fermi_level_in_mid_gap_eV": 0.67, "growth_for_these_energies": {"favours_the_defect": "most", "chemical_potentials_from_elements_at_0_K_eV": {"Mg": -4.85, "Y": -8.03}, "in_equilibrium_with": ["the phases into which the crystal would decompose, in its place", "O₂ gas at 1000 K and 1 bar", "solid YAlO₃ from the Materials Project", "solid MgO from the Materials Project"]}, "unpaired_electrons": {"+1": null, "0": 1, "-1": 0}, "capture_of_a_carrier": {"charge_before": 0, "captures": "electron", "zero_phonon_line_eV": 4.56, "relaxation_energy_eV": 1.33, "mean_phonon_energy_meV": 59, "huang_rhys_factor": 22.5, "classical_barrier_to_nonradiative_capture_eV": 1.96, "emission_peak_if_radiative_eV": 3.23, "emission_width_at_300_K_eV": 0.73}}, "structure": {"cell": {"a": 7.347, "b": 10.415, "c": 11.135, "beta": 108.35}, "sites": [["Y", "4e", 0.0852, 0.117, 0.4117], ["Y", "4e", 0.2321, 0.6118, 0.7131], ["Y", "4e", 0.2764, 0.0941, 0.8051], ["Y", "4e", 0.4092, 0.6326, 0.0587], ["Al", "4e", 0.0883, 0.6801, 0.3842], ["Al", "4e", 0.4551, 0.1748, 0.1243], ["O", "4e", 0.0258, 0.5244, 0.3293], ["O", "4e", 0.0332, 0.2286, 0.7477], ["O", "4e", 0.1134, 0.7366, 0.5366], ["O", "4e", 0.1891, 0.0033, 0.6064], ["O", "4e", 0.3185, 0.7228, 0.3824], ["O", "4e", 0.3218, 0.2366, 0.9779], ["O", "4e", 0.3334, 0.0002, 0.3911], ["O", "4e", 0.4329, 0.0104, 0.1414], ["O", "4e", 0.4759, 0.2418, 0.7659]], "relaxed_in": "r²SCAN", "starting_structure": "a calculated one from the Materials Project"}, "ground_state": {"method": "r²SCAN", "program": "our DFT code", "energy_above_hull_meV_per_atom": 22, "magnetic_order": "none"}, "notes_on_the_results": {"notes": ["Charges from +3 to −1 were calculated, in a supercell of 120 atoms whose images lie 11.2 Å apart. There, at one mean-value k-point, away from Γ, VASP relaxed 15 defect structures with PBEsol, and then, with r²SCAN, the best at each charge that the defect held. A relaxation stops, often at its first step in the second functional, once it is predicted to gain under 4 meV more in the first or 8 meV in the second, and that gain is counted. One that runs out of steps may have up to 50 meV left. The size correction (after Kumagai and Oba) uses a static permittivity of 12.4 to 14.3 by axis. Of three sites it is on the one that is lowest at a charge of −1, by 0.00 and 0.09 eV in PBEsol. Its other charges were started only there, and on another site its levels may differ. Of the four sites that Y has, only three were calculated.", "Aligned by the mean electrostatic potential, HSE06's valence-band top lies 0.77 eV below r²SCAN's, and its conduction-band bottom 0.21 eV above r²SCAN's, whose gap is 5.14 eV with the supercell's settings. Unless it is said below, a deep level stays put while those edges move, so its depth changes by that edge's shift.", "The formation energies and levels are from single points in our DFT code with r²SCAN, at the same k-point, on the structures that VASP relaxed: the perfect cell's and the defect's at charges of +3, +2, +1, 0 and −1, and also as the trapped hole distorts it. The elements' energies are our DFT code's too, as the chemical potentials are. The structures, the spins, the orbitals that decide which states count and the relaxation that follows a capture are VASP's. So are r²SCAN's own gap and band edges above, and the energy by which the perfect crystal traps a carrier, which therefore compares only roughly with the energies here.", "The level (+1/0) isn't settled, since if the localised hole comes out too deep, it comes out too near the valence band. At the level (0/−1) the hole is localised on a single O (one with 1 Al and 2 Y neighbours). Its energy is taken from the orbital that it empties, in the distorted cell with that orbital filled, since r²SCAN would spread it out, and moves with the valence-band top from r²SCAN to HSE06.", "At a charge of −1, it has 5 O at 2.11 to 2.40 Å, where Y had 7 O at 2.25 to 2.54 Å (of which 2 O are now 2.86 to 3.05 Å away). At a charge of +1, it has 6 O at 1.99 to 2.30 Å, where Y had 7 O at 2.25 to 2.54 Å (of which 1 O is now 3.28 Å away), and lies 0.5 Å off the site, and one O atom has moved 1.1 Å towards the defect's site. At a charge of 0 the defect has the localised hole. 79% of its orbital is on one O, with 6% on another O nearby. The first O's bond to Al, of 1.72 Å, lengthens by 0.06 Å, and its 2 bonds to Y, of 2.19 to 2.29 Å, lengthen by 0.18 Å.", "These energies put the crystal 22 meV per atom above its competing phases of other formulas, which is within the functional's error, so it is taken as level with them, which narrows the chemical potentials' range or fixes them.", "At a charge of 0 the defect can capture an electron from the conduction-band bottom, which frees 4.56 eV. The atoms then move, by 2.9 amu^½ Å in mass-weighted distance, and give 1.33 eV to phonons, so the emission peaks at 3.23 eV. Of that relaxation, 0.34 eV is the correction for the cell's size, mostly for the ions' polarisation beyond it. The motion and its forces are only those within the cell. By the forces that set off that motion, the phonons' mean energy is 59 meV, and so the Huang–Rhys factor is 23. That makes the band 0.66 eV wide at half its height in the cold, and 0.73 eV at 300 K. The two states' parabolas cross 2.0 eV up, which is the classical barrier to capture without light. Any error in HSE06's gap passes into these energies. Stiff modes rule the phonons' mean energy, so the Huang–Rhys factor is a lower bound. The electron is taken from its band's edge, though by this method it first traps itself in this crystal, by perhaps 0.42 eV, which would lower the zero-phonon line by as much. In our tests in GaN, this method's emission peaks were 0.15 to 0.9 eV too low.", "A state at a charge of +2 isn't counted, since this method can't put a further, loosely held hole on the same footing as the trapped first one.", "By this method a hole also traps itself in the perfect crystal, by 0.97 eV, so no more than the rest of its depth binds it to the defect.", "O₂ is taken as no richer than at 1000 K and 1 bar, and all else is at 0 K. With the Fermi level less than 2.39 eV below the conduction-band bottom its energy is below zero, so it would form until it had pushed the Fermi level back.", "The charge 0 may not be stable, since its hole moves with a band edge that may lie far beyond HSE06's. This Mg has no valence electron left to give once the defect's charge is −1, so at +1 the further holes are on the host's atoms, some of which may have formed a new bond. Only the nearest neighbours are listed, so longer bonds may be left out. HSE06 often makes so wide a gap too narrow, by a few tenths of an eV or, in the widest, by over 2 eV, so levels may lie further from one edge or both than is given, and one just inside the true gap may be missed. The edges' error also passes into the formation energies of charged states, and of those with a shallow or localised carrier.", "Another form of this crystal is 2 meV per atom lower, so this one may be unstable to a distortion that this supercell can't hold.", "With two or more holes, this defect may have a lower structure than the search found, since two O atoms can then bond, and not every pair was tried. So the values that this is likeliest to change aren't given, and the others are for the structures that were found."]}, "run_times": {"this_property": ["Our DFT code, r²SCAN single point (60 atoms, 12 k-points): 17 s on 16 vCPUs (AMD EPYC).", "Our DFT code, r²SCAN single point, 7 runs (120 atoms, 1 k-point): from 27 s to 4.5 min (spin-polarised) on 4 vCPUs (Intel Xeon), summing to 16 min.", "Our DFT code, HSE06 single point with band energies (60 atoms, 6 k-points, bands at 1 k-point): 2.3 min on 32 vCPUs (AMD EPYC).", "Our DFT code, r²SCAN single point with band energies (60 atoms, 36 k-points, bands at 4 k-points): 21 s on 16 vCPUs (AMD EPYC).", "Our DFT code, r²SCAN single point with band energies (60 atoms, 36 k-points, bands at 12 k-points): 3.1 min on 4 vCPUs (Intel Xeon).", "Our DFT code, r²SCAN DFPT Γ-point phonons, permittivity and Born charges with their ground state (60 atoms, 12 k-points, further k-points of its own for the field's response): 6.9 min on 16 vCPUs (AMD EPYC).", "pydefect, finite-size charge corrections, 28 runs: 2 to 6 s each on 4 vCPUs, summing to 85 s.", "Its runs, timed or not, include those on the perfect crystal, and any on an element, but not those behind its hull of competing phases."]}}